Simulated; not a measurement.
{"formula": "Ba2HfS4", "space_group": "I4/mmm", "property": "Bader charges", "method": {"name": "r²SCAN+rVV10, with Bader's analysis of the density", "program": "our DFT code", "known_error": "In our tests on over 100 crystals, our DFT code's and VASP's mean charges of an element differed by 0.01 e in the median, and by about 0.3 e at most, in perchlorates, where our DFT code's match a calculation with all the electrons."}, "notes": ["Sites are numbered by element in the order of the structure's list, and are given only where an element's atoms differ by 0.05 e or more.", "A Bader charge is not an oxidation state: in a salt it's usually smaller, and in an alloy it also counts how the atoms share the space.", "Our own script averages the atoms' charges, and gives any maximum of the density on a bond between two like atoms of a non-metal or metalloid to those atoms.", "The values leave out spin–orbit coupling.", "The remaining notes are on the crystal's structure and ground state.", "The gap in r²SCAN+rVV10 is typically 20 to 30% too narrow, by our tests."], "values": {"mean_charges_e": {"Ba": 1.52, "Hf": 2.24, "S": -1.32}, "charges_of_unlike_sites_e": {"S1": -1.29, "S2": -1.36}, "mean_basin_volumes_Å3": {"Ba": 27.6, "Hf": 11.7, "S": 31.0}}, "structure": {"cell": {"a": 4.925, "c": 15.732}, "sites": [["Ba", "4e", 0, 0, 0.3579], ["Hf", "2a", 0, 0, 0], ["S", "4c", 0, 0.5, 0], ["S", "4e", 0, 0, 0.1625]], "relaxed_in": "r²SCAN+rVV10", "starting_structure": "a calculated one from the Materials Project"}, "ground_state": {"method": "r²SCAN+rVV10", "program": "our DFT code", "energy_above_hull_meV_per_atom": 1, "magnetic_order": "none"}, "run_times": {"this_property": ["Our DFT code, r²SCAN+rVV10 single point with Bader charges (7 atoms, 243 k-points): 14 s on 4 vCPUs (AMD EPYC)."]}}